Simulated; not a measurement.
{"formula": "KLi2ScCl6", "space_group": "R3", "property": "band gap", "method": {"name": "HSE06, without phonons or spin–orbit coupling, but for the values that name the coupling", "program": "dft"}, "notes": ["HSE06's band edges were sought on its k-mesh, at points where the ground state's bands lie at or near their edges, and where its own levels pointed to a narrower gap. So a place that symmetry doesn't fix is usually taken from those bands, and is only rough.", "Coordinates of k are in the reciprocal axes of the conventional cell."], "values": {"band_gap_eV": 5.66, "gap_type": "indirect, but nearly direct", "valence_top_at": "near k = (0.31, −0.2, 0.05)", "conduction_bottom_at": "zone-boundary point k = (0.5, 0, 0.5)", "least_direct_gap_eV": 5.67, "least_direct_gap_at": "near k = (0.31, −0.2, 0.05)", "band_gap_with_spin_orbit_eV": 5.65}, "structure": {"cell": {"a": 6.68, "c": 18.398}, "sites": [["K", "3a", 0, 0, 0], ["Li", "3a", 0, 0, 0.2056], ["Li", "3a", 0, 0, 0.717], ["Sc", "3a", 0, 0, 0.5209], ["Cl", "9b", 0.0063, 0.3486, 0.1179], ["Cl", "9b", 0.0888, 0.7406, 0.2742]], "relaxed_in": "r²SCAN", "starting_structure": "a calculated one from the Alexandria database"}, "ground_state": {"method": "r²SCAN", "program": "dft", "energy_above_hull_meV_per_atom": 36, "band_gap_eV": 4.49, "magnetic_order": "none"}, "notes_on_the_results": {"notes": ["The gap with spin–orbit coupling is HSE06's, less the 0.01 eV that the coupling takes from the gap in r²SCAN on this structure."], "on_the_method": {"known_error": "In our tests on ten ionic halides to which it gave 4 to 6 eV, HSE06 was 1.1 to 2.6 eV narrower than the measured band gap."}}, "run_times": {"this_property": ["HSE06 single point with band energies (10 atoms, 25 k-points, bands at 5 k-points): 12 s on 16 vCPUs (Intel Xeon).", "r²SCAN+SOC single point with band energies (10 atoms, 50 k-points, with a search for the band edges over many further k-points): 40 s on 16 vCPUs (Intel Xeon).", "Together these used 14 vCPU-minutes.", "Of these, the runs added for a study of the band edges with spin–orbit coupling (methods run: r²SCAN+SOC) used 11 vCPU-minutes.", "A calculation may also rest on runs that weren't added for it."]}}